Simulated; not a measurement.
{"film": "amorphous Ga–Zn oxide (Ga:Zn = 2:1)", "defect": "two H in an oxygen vacancy", "method": "Plane-wave PAW DFT in VASP 6.6.1, with the potentials In_d, Ga_d_GW, Zn, O and H, at 450 eV, in a periodic amorphous cell of about 72 metal atoms, made self-consistent at the one k-point (¼, ¼, ¼). Each run begins with a rough one in PBEsol, which in a charged cell gives a BRMIX warning, as it starts from neutral atoms. Every run is a single point at a structure that r²SCAN relaxed in our DFT code, in a cell that a learned potential had quenched. A defect's structure is a minimum from a search about one site. It needn't be the lowest there, nor its charge the stable one. The cell has one defect for about 100 O, and a uniform background cancels any charge. Its O are matched to the perfect film's by the least movement, which also names any vacant site, and a distance from the defect is from the nearest of that site and its H. r²SCAN and LAK are meta-GGAs, and HSE06 is a screened hybrid. A quadrupole coupling, as NMR sees it, is C_Q = eQV_zz/h, where V_zz is the largest principal value in size of the electric field gradient at the nucleus, with the atoms at rest and no spin. η is that tensor's asymmetry, from 0 to 1, and near 1 the sign of C_Q means little. Q is 2.85783 for ²H, −25.58 for ¹⁷O, 772 for ¹¹⁵In, 107 for ⁷¹Ga and 122 for ⁶⁷Zn, in mb (Pyykkö, Mol. Phys. 116, 1328, 2018), the last good to 8%. The cores are frozen, so their polarisation is left out. The atoms described are any H, any hydroxyl's O, the nearest metal to any H on metal and, where electrons are trapped, the nearby metal or pair of metals whose spheres gain most s electrons in r²SCAN. Beside an H, those must also match the metals that hold the electrons in our DFT code. If that leaves no O or no metal, the most changed one is added, which is that within 4 Å whose 1s level the defect moves most, up or down. In, Ga and Zn count as bonded to O within 2.65, 2.35 and 2.5 Å, and to H within 2.45, 2.2 and 2.25, and H to O within 1.3.", "film's_making": "The film is modelled by 8 cubic, periodic and stoichiometric cells of 168 atoms, with no surface and no hydrogen of their own. A learned potential cooled each from a melt, at 10 K/ps from 1,900 to 700 K, at no pressure. r²SCAN relaxed the cells to zero pressure, though a cube keeps a shear stress of about 1 GPa, and aged them: it put a vacancy (neutral, and +2) or a proton at each O, or a hydride beside each metal atom, relaxed, undid that and relaxed again, and kept any form that was over 0.04 eV lower with no O–O or metal–metal bond. A wider search can still find lower ones. A sputtered or ALD film isn't made so, and its structure may differ.", "known_errors": "Against PySCF's r²SCAN with all electrons in 11 small molecules, the gradients at In, Ga and Zn were on average 10 to 12% too small with the usual potentials, and 2 to 4% with semicore ones, which free the next s and p shells. With either they were about 4% too small at O, and 3% too large at H. In four cells of amorphous InGaZnO₄, semicore potentials raised In's by 10%, Ga's by 9% and Zn's by 4%. No value here is corrected for that. In five defects' cells with the usual potentials, a cutoff of 600 eV or four k-points moved an element's in r²SCAN by under 1% on average. No larger cell was tried, and no second code has repeated a film.", "lab_check": "Against seven measured couplings of Zn, Ga and O in crystalline oxides and hydroxides, r²SCAN's median miss was 20%, which misses our bar of 15%, LAK's 20% and HSE06's 18%. r²SCAN's were 20 to 26% too small at three Ga, 43% at the one Zn, and up to 17% too large at three O. With semicore potentials, which we tried afterwards, its median miss was 18%. We found none at In or H, or in a film.", "series": "Quadrupole couplings: pairs of H in oxygen vacancies in amorphous Ga–Zn oxide (Ga:Zn = 2:1)", "cell": {"name": "cell 2, site 156", "atoms_with_no_defect": "Ga48 Zn24 O96", "side_Å": 12.77, "film's_density_g/cm³": 5.08}, "charge": "+2", "hydrogen_is": "one H on metal and a hydroxyl", "metals_about_the_vacant_site_in_the_perfect_film": "Ga3", "atoms_within_4_Å_of_the_defect_or_described_below,_by_their_numbers_in_this_cell,_xyz_in_Å": "the vacant site: 0.35 -0.27 -0.32; H 167: 0.00 0.00 0.00; H 168: 2.36 -2.95 0.58; O 130: 2.53 -2.17 1.13; Ga 5: 1.27 -0.66 0.97; Ga 37: -1.58 -0.78 -0.49; O 159: 2.39 -4.99 0.49; O 150: 2.33 -0.60 -0.87; O 152: -0.36 -2.24 -1.06; Ga 38: 1.18 -1.73 -1.95; Zn 55: 3.31 -3.12 2.76; Zn 70: 4.16 -1.25 0.30; O 139: -0.01 -1.35 2.14; O 122: 2.27 -3.26 -1.98; O 96: -2.53 0.28 0.78; O 79: -0.27 2.19 1.64; Ga 20: 1.83 -4.96 -1.32; Ga 28: 0.96 -5.05 1.81; Zn 56: 0.46 2.86 -0.28; O 147: -2.09 0.04 -2.06; O 94: 4.63 -4.26 2.04; O 92: 1.73 -4.27 3.23; O 76: 1.56 2.09 -1.83; O 125: 2.26 0.56 1.98; Ga 44: -1.88 1.52 2.04; O 131: -1.43 2.72 -0.86; O 137: 5.01 -2.20 -1.09; Ga 16: 2.99 0.92 -1.76; O 123: -0.60 -4.13 1.33; Ga 19: 4.11 -5.71 1.04; O 80: 1.16 -0.77 -3.48; O 100: -2.42 -2.43 0.45; Ga 12: 1.36 2.13 2.47; Ga 39: -1.34 -2.59 2.03; Ga 24: 4.02 -2.81 -2.56; Ga 26: -1.92 1.87 -2.44; O 97: 0.03 -5.19 -1.15; O 91: 5.02 -0.56 1.83; Ga 2: -1.21 -3.88 -0.50; O 99: 2.07 3.09 0.94; O 107: 2.80 -2.12 4.31", "nuclei": [{"nucleus": "²H of atom 167", "is": "an H on metal", "neighbours_(and_how_many_O_each_metal_has)": "Ga at 1.73 Å (4 O), Ga at 1.83 Å (4 O); nearest O at 2.50 and 2.53 Å", "C_Q_MHz": {"r²SCAN": 0.057, "LAK": 0.059, "HSE06": 0.06}, "η": {"r²SCAN": 0.28, "LAK": 0.27, "HSE06": 0.29}}, {"nucleus": "²H of atom 168", "is": "a hydroxyl's H", "neighbours_(and_how_many_O_each_metal_has)": "nearest O at 0.974 and 2.04 Å; its O has Ga at 1.98 Å (4 O), Zn at 2.04 Å (4 O), Zn at 2.05 Å (4 O)", "C_Q_MHz": {"r²SCAN": 0.27, "LAK": 0.27, "HSE06": 0.272}, "η": {"r²SCAN": 0.03, "LAK": 0.03, "HSE06": 0.03}}, {"nucleus": "¹⁷O of atom 130", "is": "a hydroxyl's O", "neighbours_(and_how_many_O_each_metal_has)": "Ga at 1.98 Å (4 O), Zn at 2.04 Å (4 O), Zn at 2.05 Å (4 O); H at 0.974 Å", "from_the_defect_Å": 0.97, "in_the_perfect_film": "Ga at 1.81 Å (4 O), Zn at 1.91 Å (4 O), Zn at 1.94 Å (4 O)", "moved_from_there_Å": 0.11, "in_the_perfect_film_in_r²SCAN": {"C_Q_MHz": -3.93, "η": 0.54}, "C_Q_MHz": {"r²SCAN": -5.91, "LAK": -6.2, "HSE06": -5.94}, "η": {"r²SCAN": 0.69, "LAK": 0.63, "HSE06": 0.69}}, {"nucleus": "⁷¹Ga of atom 5", "is": "the nearest metal to an H on metal", "neighbours": "O at 1.87, 1.87, 1.98 and 2.12 Å; H at 1.73 Å; nearest metal Zn at 3.02 Å", "from_the_defect_Å": 1.63, "in_the_perfect_film": "O at 1.81, 1.84, 1.86 and 1.88 Å; nearest metal Zn at 2.99 Å", "moved_from_there_Å": 0.27, "in_the_perfect_film_in_r²SCAN": {"C_Q_MHz": -14.6, "η": 0.14}, "C_Q_MHz": {"r²SCAN": 12.4, "LAK": 12.6, "HSE06": 12.7}, "η": {"r²SCAN": 0.65, "LAK": 0.64, "HSE06": 0.69}}], "other_atoms_within_4_Å": {"columns": "the atom (and its neighbours), its distance from the defect in Å, C_Q in MHz in the perfect film in r²SCAN, the same here in r²SCAN, LAK and HSE06, and η here in r²SCAN", "rows": ["Ga 37 (4 O and 1 H, was 5 O) 1.83 13.7 21.9 21.9 23.0 0.14", "O 159 (Ga3) 2.04 6.29 5.15 4.87 5.32 0.09", "O 150 (Ga3Zn, was Ga2Zn) 2.08 3.84 4.06 3.89 4.18 0.66", "O 152 (Ga3) 2.22 5.13 5.52 5.15 5.74 0.54", "Ga 38 (4 O, was 5 O) 2.34 -10.0 -19.3 -19.3 -20.2 0.72", "Zn 55 (4 O) 2.39 21.1 -24.6 -24.8 -26.0 0.14", "Zn 70 (4 O) 2.50 28.4 32.5 33.1 33.1 0.77", "O 139 (Ga2Zn) 2.53 5.12 5.70 5.35 5.85 0.78", "O 122 (Ga3) 2.58 5.78 5.63 5.20 5.86 0.32", "O 96 (Ga3) 2.66 6.08 5.95 5.61 6.13 0.36", "O 79 (Ga2Zn) 2.75 4.27 4.38 4.04 4.57 0.72", "Ga 20 (4 O) 2.80 -8.1 -9.5 -9.6 -10.0 0.53", "Ga 28 (4 O) 2.81 -15.3 -20.0 -20.0 -20.9 0.66", "Zn 56 (5 O) 2.91 -15.4 -16.6 -17.0 -16.8 0.96", "O 147 (Ga2Zn) 2.93 5.73 5.87 5.47 6.04 0.60", "O 94 (GaZn2) 3.00 5.78 5.60 5.12 5.81 0.47", "O 92 (Ga2Zn) 3.03 -4.83 -4.69 -4.33 -4.91 0.95", "O 76 (Ga2Zn) 3.05 5.00 4.67 4.38 4.84 0.23", "O 125 (Ga3) 3.06 6.30 6.54 6.21 6.74 0.40", "Ga 44 (4 O) 3.16 16.3 18.3 18.2 19.0 0.13", "O 131 (Ga2Zn) 3.20 6.26 6.17 5.84 6.29 0.64", "O 137 (Ga2Zn) 3.22 4.46 5.50 5.12 5.70 0.27", "Ga 16 (4 O) 3.23 -14.9 16.2 16.2 16.7 0.33", "O 123 (Ga3) 3.27 4.84 4.97 4.64 5.18 0.41", "Ga 19 (4 O) 3.30 -15.0 -17.3 -17.4 -18.2 0.80", "O 80 (Ga3) 3.30 4.64 4.50 4.19 4.67 0.74", "O 100 (Ga4) 3.46 3.41 2.75 2.68 2.79 0.46", "Ga 12 (4 O) 3.53 23.1 22.6 22.9 23.5 0.83", "Ga 39 (4 O) 3.55 19.0 19.9 20.0 20.6 0.23", "Ga 24 (4 O) 3.55 -16.0 -20.7 -20.7 -21.5 0.30", "Ga 26 (4 O) 3.62 11.4 -10.1 -10.2 -10.9 0.81", "O 97 (Ga3) 3.66 5.38 5.50 5.14 5.70 0.38", "O 91 (GaZn2) 3.79 5.39 5.34 4.94 5.52 0.20", "Ga 2 (5 O) 3.84 -20.3 -18.7 -18.9 -19.7 0.66", "O 99 (Ga2Zn2) 3.84 -2.50 -2.34 -2.24 -2.46 0.83", "O 107 (Ga2Zn) 3.85 4.57 4.74 4.43 4.95 0.28"]}, "run_times": ["r²SCAN ground state, with core levels and field gradients, in VASP, 2 runs (168 to 169 atoms): 451 to 686 s each on 16 vCPUs (AMD EPYC, Intel Xeon).", "LAK ground state, with core levels and field gradients, in VASP (169 atoms): 882 s on 16 vCPUs (AMD EPYC).", "HSE06 ground state, with core levels and field gradients, in VASP (169 atoms): 2,932 s on 16 vCPUs (Intel Xeon)."]}